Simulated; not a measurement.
{"formula": "ScBr4", "space_group": "C2/m", "property": "effective masses", "method": {"name": "r²SCAN+rVV10 without spin–orbit coupling or phonons, as the bare bands' conductivity masses, averaged over each edge's carriers at 300 K", "program": "The DFT code and BoltzTraP2 26.3.1", "known_error": "We have no test on bands as narrow as its holes', whose masses depend strongly on the functional, and whose real carriers often hop as small polarons, while in our tests the electrons' masses of 12 semiconductors were 8% off HSE06's."}, "notes": ["The layers lie in the ab plane.", "A carrier's mass is the harmonic mean over directions.", "The distance to the next band is the least at one k-point, among the states within 0.1 eV of the edge.", "Values are capped at 50 mₑ. A heavier mass is only rough, and the interpolation's noise can make it far too light.", "Coordinates of k are in the reciprocal axes of the conventional cell.", "The remaining notes are on the crystal's structure and ground state.", "The gap of a halide in r²SCAN+rVV10 is typically 25 to 35% too narrow, by our tests."], "structure": {"cell": {"a": 6.688, "b": 11.533, "c": 9.424, "beta": 100.59}, "sites": [["Sc", "4g", 0, 0.1681, 0], ["Br", "4i", 0.1045, 0, 0.8364], ["Br", "4i", 0.338, 0, 0.5238], ["Br", "8j", 0.1353, 0.3231, 0.8344]], "relaxed_in": "r²SCAN+rVV10", "starting_structure": "a calculated one from the Open Quantum Materials Database"}, "values": {"electron_mass_mₑ": 1.5, "electron_masses_by_direction_mₑ": {"at 9° from a": 0.6, "at 9° from the normal to the ab plane": 3.7, "along b": "over 50"}, "electron_mass_within_layers_mₑ": 1.2, "electron_density_of_states_mass_mₑ": 4.4, "effective_density_of_conduction_states_at_300_K_per_cm3": 2.3e+20, "conduction_bottom_at": "zone-boundary point k = (0.5, 0.5, 0)", "distance_to_the_next_conduction_band_eV": 0.75, "hole_mass_mₑ": 5.3, "hole_masses_by_direction_mₑ": {"at 4° from [10−1]": 2.2, "at 24° from [101]": 11, "along b": 48}, "hole_mass_within_layers_mₑ": 8.1, "hole_density_of_states_mass_mₑ": 7.8, "effective_density_of_valence_states_at_300_K_per_cm3": 5.5e+20, "valence_top_at": "near k = (0.49, 0, 0.01)", "distance_to_the_next_valence_band_eV": 0.04}, "ground_state": {"method": "r²SCAN+rVV10", "program": "dft", "energy_above_hull_meV_per_atom": 54, "magnetic_order": "none"}, "notes_on_the_results": {"notes": ["The conduction band comes within 0.02 eV of its bottom at a point near k = (0.49, 0, 0.01) too.", "Electrons, whose edge lies at the zone-boundary point k = (0.5, 0.5, 0): 0.60 mₑ at 9° from a, 3.68 at 9° from the normal to the ab plane and 1600 along b, with a harmonic mean of 1.54. Within the layers the mass runs from 0.61 mₑ along a to 1600 along b, with a harmonic mean of 1.22, or 1.20 with the heavier counted as 50. Their band comes within 0.02 eV of that edge at a point near k = (0.49, 0, 0.01), where the gap counts as direct. Their density-of-states mass, with all bands and valleys, is 4.43 mₑ. At the edge's own wavevector, the next band lies 0.83 eV higher. Among the states within 0.1 eV of the edge, that vertical distance falls to about 0.75 eV."]}, "run_times": {"this_property": ["r²SCAN+rVV10 single point with band energies, 5 runs (10 atoms, 24 k-points): from 5 s (bands at 46 k-points) to 28 s (bands at 274 k-points) on 16 vCPUs (Intel Xeon), summing to 94 s.", "r²SCAN+rVV10 single point with band energies (10 atoms, 24 k-points, bands at 2 k-points): 10 s on 4 vCPUs (Intel Xeon).", "BoltzTraP2, band interpolation and Boltzmann transport (10 atoms, 3 bands, 549 irreducible k-points): 5 s on 4 vCPUs (Intel Xeon).", "Together these used 26 vCPU-minutes."]}}